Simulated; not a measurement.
{"formula": "InMoOF2", "space_group": "P4/mmm", "property": "band gap", "method": {"name": "HSE06, without phonons or spin–orbit coupling", "program": "dft", "known_error": "In our one test on a magnet of a 4d or 5d metal HSE06's gap was about 2 eV wider than the measured one, and in 44 magnetic insulators of 3d metals it missed by 0.7 eV on average."}, "notes": ["Whether the gap is direct is judged in the zone of the magnetic cell, which is twice as large as the crystal's primitive cell and folds its bands.", "HSE06 with spin–orbit coupling isn't set up here for magnets.", "Spin–orbit coupling, which is left out, may change this gap.", "An atomic sphere holds only a third to three quarters of a 4d or 5d ion's spin.", "The remaining notes are on the crystal's structure and ground state.", "The gap in r²SCAN+U may be too narrow, but a U on Mo or W can also open a gap in a crystal that is really a metal.", "r²SCAN+U can choose the wrong magnetic order, or give one to a crystal that really has none."], "caution": "The crystal's structure or ground state is in some doubt; see the notes after the results.", "structure": {"cell": {"a": 4.263, "c": 4.103}, "sites": [["In", "1a", 0, 0, 0], ["Mo", "1d", 0.5, 0.5, 0.5], ["O", "1c", 0.5, 0.5, 0], ["F", "2e", 0, 0.5, 0.5]], "relaxed_in": "r²SCAN+U (U = 2.7 eV on Mo)", "starting_structure": "a calculated one from the Alexandria database"}, "values": {"band_gap_eV": 1.31, "gap_type": "indirect", "least_direct_gap_eV": 1.53, "band_gap_with_spin_orbit_eV": null, "sizes_of_the_largest_moments_within_atomic_spheres_μB": {"Mo": 1.59}}, "ground_state": {"method": "r²SCAN+U", "program": "dft", "energy_above_hull_meV_per_atom": 251, "band_gap_eV": 1.05, "magnetic_order": "antiferromagnetic"}, "notes_on_the_results": {"notes": ["The remaining notes are on the crystal's structure and ground state.", "The lowest calculated mixture of competing phases rests on the fitted energy of Mo, with which that metal's compounds are usually off by 0.1 eV for each of its atoms, and seldom by over 0.3. Alloys and other metal-rich compounds of Mo are left out in r²SCAN+U, and one of them might lower the mixture."]}, "run_times": {"this_property": ["HSE06 single point with band energies (10 atoms, 75 k-points, bands at 5 k-points, spin-polarised): 31 s on 16 vCPUs (AMD EPYC).", "PBEsol+U single point (10 atoms, 16 k-points, spin-polarised): 7 s on 4 vCPUs (AMD EPYC).", "HSE06 single point (10 atoms, 75 k-points, spin-polarised): 44 s on 16 vCPUs (AMD EPYC).", "Together these used 20 vCPU-minutes."]}}